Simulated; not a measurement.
{"formula": "CsDy2Ag3Te5", "space_group": "Cmcm", "property": "band gap under pressure", "method": {"name": "r²SCAN+rVV10, from cells of slightly less and more volume with the shape and atoms relaxed, at 0 K", "program": "our DFT code", "known_error": "In our tests of r²SCAN on nine mostly stiff crystals without moments, the gap's dE/d ln V was on average 1.0 eV from the measured one and its dE/dP 7 meV per GPa, though a soft crystal's error per GPa can be many times that; none of those tests used our PAW files with 4f in the core."}, "notes": ["With 4f held in the core, the band edges are those of the other electrons, and the real crystal may have a 4f level between them.", "The slopes leave out spin–orbit coupling, which can change them.", "The remaining notes are on the crystal's structure and ground state.", "Dy is calculated as trivalent, with its 4f electrons held in the core, so their moment and levels are left out. Its PAW file is pslibrary's, regenerated with an added f projector that was set by agreement with VASP.", "r²SCAN+rVV10 puts Cu's and Ag's filled d levels too high, so such a compound's gap is typically 0.6 to 1.1 eV too narrow, and can close.", "With spin–orbit coupling a gap in r²SCAN+rVV10 is usually too narrow, so it needn't be nearer the real one than the gap without.", "The ground state's values with spin–orbit coupling are our DFT code's without it, plus the changes that VASP finds in r²SCAN, since our DFT code can't add it with our PAW files that hold 4f electrons in the core."], "caution": "The crystal's structure or ground state is in some doubt; see the notes after the results.", "structure": {"cell": {"a": 4.521, "b": 16.207, "c": 18.476}, "sites": [["Cs", "4c", 0, 0.0567, 0.25], ["Ag", "4c", 0, 0.3405, 0.25], ["Ag", "8f", 0, 0.4179, 0.5334], ["Dy", "8f", 0, 0.1925, 0.5943], ["Te", "4c", 0, 0.7432, 0.25], ["Te", "8f", 0, 0.1765, 0.0715], ["Te", "8f", 0, 0.4356, 0.1193]], "relaxed_in": "r²SCAN+rVV10", "starting_structure": "a measured one from the Crystallography Open Database"}, "values": {"gap_slope_with_pressure_meV_per_GPa": -75.1, "gap_slope_with_log_volume_eV": 2.91, "least_direct_gap_slope_with_log_volume_eV": 2.27, "hydrostatic_bulk_modulus_GPa": 38.8}, "ground_state": {"method": "r²SCAN+rVV10", "program": "our DFT code", "energy_above_hull_meV_per_atom": 0, "band_gap_eV": 1.27, "band_gap_with_spin_orbit_eV": 1.08, "magnetic_order_without_4f_moments": "none"}, "notes_on_the_results": {"notes": ["With 2% less and more volume (steps of 0.02 in ln V), and the shape and atoms relaxed, the pressure changes by +0.81 and −0.74 GPa, which is a bulk modulus of 38.8 GPa. Each 1% of volume changes a by 0.27%, b by 0.37% and c by 0.36%.", "The r²SCAN+rVV10 gap changes by −59 meV when squeezed and by +57 meV when stretched, so dE/d ln V is 2.91 eV and dE/dP is −75.1 meV per GPa.", "The least direct gap changes by −46 meV when squeezed and by +45 meV when stretched, so its dE/d ln V is 2.27 eV and its dE/dP is −58.6 meV per GPa.", "The remaining notes are on the crystal's structure and ground state.", "The ground state's band edges weren't searched for again with spin–orbit coupling, so its gap with that may be too wide."]}, "run_times": {"this_property": ["Our DFT code, r²SCAN+rVV10 relaxation in a fixed cell, 6 runs (22 atoms, 54 k-points): from 36 s (4 steps) to 2.0 min (5 steps) on 16 vCPUs, summing to 6.7 min.", "Our DFT code, r²SCAN+rVV10 single point with band energies, 3 runs (22 atoms, 20 k-points, bands at 37 k-points): 17 to 34 s each on 16 vCPUs, summing to 76 s.", "Together these used 2.1 vCPU-hours."]}}